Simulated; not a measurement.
{"formula": "La2Co2Ge", "space_group": "C2/c", "property": "plasma frequency and Fermi velocity", "method": {"name": "r²SCAN", "program": "The DFT code and BoltzTraP2 26.3.1", "known_error": "In our tests on 28 metals, its plasma frequencies missed the measured ones by 13% in the median and were mostly too high, most of all in the magnets Fe and FeSn, at 1.7 and 2.6 times the measured."}, "notes": ["BoltzTraP2 interpolated the bands from 4036 irreducible k-points. The sums over the Fermi surface are at 300 K, without spin–orbit coupling. The plasma frequency is Drude's, unscreened. All electrons are taken to have one mean free path λ, which isn't calculated. Correlations that make electrons heavier are left out.", "These are the figures of the magnetic order that is given, and can change much with that order.", "The remaining notes are on the crystal's structure and ground state.", "r²SCAN puts the magnetic metals Cr, Fe and Co too low in energy beside many of their compounds, so one that has been made can seem unstable, most of all where that element is among its competing phases.", "r²SCAN can give a metal moments that are too large, or that the real one lacks, and can choose the wrong order."], "values": {"plasma_frequency_eV": 1.47, "rms_fermi_velocity_1e5_m_per_s": 1.69, "resistivity_times_mean_free_path_1e-16_ohm_m2": 41.2, "lowest_plasma_frequency_eV": 1.35, "highest_plasma_frequency_eV": 1.62, "resistivity_times_mean_free_path_along_best_axis_1e-16_ohm_m2": 34.9, "resistivity_times_mean_free_path_along_worst_axis_1e-16_ohm_m2": 47.4}, "structure": {"cell": {"a": 9.377, "b": 5.709, "c": 7.897, "beta": 103.97}, "sites": [["La", "8f", 0.1461, 0.1438, 0.147], ["Co", "8f", 0.1473, 0.3618, 0.4992], ["Ge", "4e", 0, 0.6288, 0.25]], "relaxed_in": "r²SCAN", "starting_structure": "a calculated one from the Alexandria database"}, "ground_state": {"method": "r²SCAN", "program": "dft", "energy_above_hull_meV_per_atom": 198, "magnetic_order": "antiferromagnetic"}, "notes_on_the_results": {"notes": ["The plasma frequency is 1.62 eV at 17° from the normal to the bc plane, 1.43 along b and 1.35 at 17° from c, with a root mean square of 1.47. On their own k-mesh, these sums have 0.60 states per eV and atom at the Fermi level.", "The resistivity times λ is 34.9 × 10⁻¹⁶ Ω m² at 14° from the normal to the bc plane, 43.5 along b and 47.4 at 14° from c, with a harmonic mean of 41.2."]}, "run_times": {"this_property": ["r²SCAN single point with band energies, 14 runs (10 atoms, 486 k-points, spin-polarised): from 78 s (bands at 506 k-points) to 2.4 min (bands at 320 k-points) on 16 vCPUs (AMD EPYC), summing to 22 min.", "BoltzTraP2, band interpolation and Boltzmann transport, 3 runs (10 atoms, 12 bands): from 4 s (194 irreducible k-points) to 9 s (1,446 irreducible k-points) on 4 vCPUs (AMD EPYC), summing to 18 s.", "BoltzTraP2, band interpolation and Boltzmann transport (10 atoms, 12 bands, 4,036 irreducible k-points): 35 s on 32 vCPUs (AMD EPYC).", "Together these used 6.1 vCPU-hours."]}}